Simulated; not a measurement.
{"formula": "Eu", "space_group": "Cmme", "property": "Bader charges", "method": {"name": "r²SCAN, with Bader's analysis of the density", "program": "our DFT code", "known_error": "In our tests on over 100 crystals, our DFT code's and VASP's mean charges of an element differed by 0.01 e in the median, and by about 0.3 e at most, in perchlorates, where our DFT code's match a calculation with all the electrons."}, "notes": ["A Bader charge is not an oxidation state: in a salt it's usually smaller, and in an alloy it also counts how the atoms share the space.", "Our own script averages the atoms' charges, and gives any maximum of the density on a bond between two like atoms of a non-metal or metalloid to those atoms.", "Electrons between the atoms, as in an electride, count as an atom's unless the density has a maximum there.", "The remaining notes are on the crystal's structure and ground state.", "r²SCAN puts Eu's filled 4f levels too high, which narrows the gap of a compound of divalent Eu or closes it, and its volume can be 5% too small.", "r²SCAN can choose the wrong magnetic order in a metal."], "caution": "The crystal's structure or ground state is in some doubt; see the notes after the results.", "structure": {"cell": {"a": 4.588, "b": 6.152, "c": 6.132}, "sites": [["Eu", "4g", 0, 0.25, 0.2346]], "relaxed_in": "r²SCAN", "starting_structure": "a measured one from the Crystallography Open Database"}, "values": {"mean_charges_e": {"Eu": 0.0}, "mean_basin_volumes_Å3": {"Eu": 43.3}}, "ground_state": {"method": "r²SCAN", "program": "our DFT code", "energy_above_hull_meV_per_atom": 0, "magnetic_order": "antiferromagnetic"}, "notes_on_the_results": {"notes": ["The remaining notes are on the crystal's structure and ground state.", "Its volume ends 8% smaller than in the measured structure from which it began, which is beyond the usual error.", "The crystal's relaxation began in space group Im-3m with 1 atom in the primitive cell, and didn't keep that symmetry.", "A non-collinear magnetic order, of which none was calculated, is likely to be lower."]}, "run_times": {"this_property": ["Our DFT code, r²SCAN single point with Bader charges (4 atoms, 1,440 k-points, spin-polarised): 32 s on 16 vCPUs (AMD EPYC)."]}}